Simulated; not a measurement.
{"formula": "CuCrSe2", "space_group": "R3m", "property": "magnetic ordering temperature, exchange couplings and magnons", "method": {"name": "r²SCAN fit to collinear orders' energies, with a classical Monte Carlo", "program": "The DFT code and UppASD 6.0.2", "known_error": "On insulators in our tests, it came within a quarter of the measured ordering temperature for 8 of 17, and was mostly too high."}, "notes": ["The couplings are from the energies of collinear orders, with the relaxed crystal held. 14 runs were made, in cells of up to 16 atoms. The k-meshes have 60 to 128 points.", "The Curie–Weiss temperature is much rougher than an ordering temperature, and can have the wrong sign where couplings compete.", "A coupling's neighbours are the number of such pairs that an atom of its first site has, on average.", "With the same couplings, quantum spins S would have mean-field and Curie–Weiss temperatures (S + 1)/S times as large as these classical ones.", "For Cr, Mn, Fe and Ni, r²SCAN's couplings are about 1.2 to 2.2 times too strong (judging by Alaei et al., arXiv:2504.15764). Classical spins order too low, which partly hides that in the temperature.", "The remaining notes are on the crystal's structure and ground state.", "r²SCAN can choose the wrong magnetic order, or give one to a crystal that really has none."], "caution": "Some of these results are doubtful; see the notes after them.", "values": {"neel_temperature_K": 70, "mean_field_temperature_K": 215, "curie_weiss_temperature_K": 215, "model_keeps_the_order": true, "magnon_bandwidth_meV": 59, "mean_spins_with_what_they_induce_μB": {"Cr": 3.0}, "chief_couplings": [{"pair": "Cr–Cr", "distance_Å": 3.72, "neighbours": 6, "J_meV": 11.0}, {"pair": "Cr–Cr", "distance_Å": 7.45, "neighbours": 6, "J_meV": -1.8}]}, "structure": {"cell": {"a": 3.725, "c": 19.065}, "sites": [["Cu", "3a", 0, 0, 0], ["Cr", "3a", 0, 0, 0.1433], ["Se", "3a", 0, 0, 0.397], ["Se", "3a", 0, 0, 0.8783]], "relaxed_in": "r²SCAN", "starting_structure": "a measured one from the Crystallography Open Database"}, "measured": ["The measured magnetic order of its Cr atoms is antiferromagnetic, by neutron scattering, on a powder, at low temperature (Niedziela et al., Nature Physics, 2018).", "The measured Néel temperature of its Cr atoms is 55 K (quoted by Niedziela et al., Nature Physics, 2018).", "A real order can be non-collinear, or repeat over a longer distance than any of the few arrangements that are calculated."], "ground_state": {"method": "r²SCAN", "program": "dft", "energy_above_hull_meV_per_atom": 37, "magnetic_order": "antiferromagnetic"}, "notes_on_the_results": {"notes": ["They are fitted to E = −Σ J e·e over pairs of unit vectors, so a positive J favours parallel spins. There are 4 couplings, out to 7.4 Å, which take in those of longer bonds. Of the couplings, 2 are too small to tell from none, and taken as none. The fit misses the energies by 1.5 meV per spin, where those energies span 47 meV per spin. So large a misfit could hide weak couplings that matter, so the results are rough.", "All of one atom's couplings add up to: Cr +55.7 meV.", "In the model this order is stable against every small turn, so no spiral, canting or other order lies lower.", "Its layers or chains are hardly coupled, or their couplings cancel, and a lone layer or chain of such spins never quite orders. So the Monte Carlo's figure is only an estimate: the temperature at which the order spreads across the finite sample that was simulated, or across one of its layers. Whether and where the real crystal orders would depend on its anisotropy and on quantum fluctuations, which are left out.", "The magnons are from linear spin-wave theory without anisotropy, and a softer mode lies below the long waves, so no speed is given for them.", "The remaining notes are on the crystal's structure and ground state.", "Learned potentials relaxed some other structures of this formula and put them higher, and DFT didn't calculate them, so one may still be lower.", "Without a U, the gap in r²SCAN of a compound with moments on an open d shell can be several times too narrow."]}, "run_times": {"this_property": ["r²SCAN single point, 6 runs (8 atoms, spin-polarised): from 9 s to 36 s (both of those: 128 k-points) on 4 vCPUs (AMD EPYC), summing to 2.1 min.", "r²SCAN single point, 8 runs (16 atoms, spin-polarised): from 13 s (72 k-points) to 34 s (80 k-points) on 16 vCPUs (AMD EPYC), summing to 3.2 min.", "UppASD, classical Heisenberg Monte Carlo temperature scan with the model's ground state and spin waves (2 spins and 12 couplings per cell, supercells of some thousands of spins): 21 s on 16 vCPUs (Intel Xeon).", "Together these used 66 vCPU-minutes."]}}